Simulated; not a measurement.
{"formula": "Ba2CaAsO6", "space_group": "Fm-3m", "property": "optical response and colour of a metal", "method": {"name": "r²SCAN", "program": "dft", "known_error": "In our tests on 21 metals, its reflectance near 633 nm missed the measured one by 4 percentage points in the median, but by 19 to 28 in copper, TiN and AuAl₂, and in an earlier test by 38 in VN."}, "notes": ["The spectrum is that of independent particles, without local fields or spin–orbit coupling. The free electrons' damping isn't calculated, but taken as 0.1 eV. The transitions between bands are smeared by 0.1 eV, and their lifetimes, which would smooth peaks and dips, are left out.", "A reflectance is a flat surface's at normal incidence, and the colour is that of its mirror reflection in daylight. They and ε are means over polarisations. The film is free-standing and has that mean ε, and the sunlight is AM1.5G. The sphere is far smaller than the wavelength, and a value for a range is a mean over photon energy.", "These are the figures of the magnetic order that is given, and can change much with that order. The plasma energy and colour can be far off if the moments are false.", "The lowest plasmon is taken as the first energy at which ε₁ rises through zero with an ε₂ under 2, or under 5 if that zero is sharp. The strongest peak of energy loss can lie far higher.", "The remaining notes are on the crystal's structure and ground state.", "r²SCAN can give a metal moments that are too large, or that the real one lacks, and can choose the wrong order."], "caution": "The crystal's structure or ground state is in some doubt; see the notes after the results.", "structure": {"cell": {"a": 8.249}, "sites": [["Ba", "8c", 0.25, 0.25, 0.25], ["Ca", "4a", 0, 0, 0], ["As", "4b", 0.5, 0.5, 0.5], ["O", "24e", 0.277, 0, 0]], "relaxed_in": "r²SCAN", "starting_structure": "a calculated one from the Alexandria database"}, "values": {"unscreened_plasma_energy_of_free_electrons_eV": 1.61, "lowest_plasmon_eV": 1.14, "interband_onset_eV": null, "width_of_clear_window_above_plasmon_eV": 0.0, "reflectance_percent": {"450 nm": 8, "550 nm": 7, "633 nm": 5, "650 nm": 5}, "permittivity_at_633_nm": {"ε1": 2.5, "ε2": 0.16}, "interband_ε2": {"0.5 eV": 4.6, "0.75 eV": 4.2, "1 eV": 2.2, "1.25 eV": 1.4, "1.5 eV": 0.36, "2 eV": 0.11, "3 eV": 0.01, "5 eV": 0.24}, "colour_CIELAB": {"L*": 31, "a*": -1, "b*": -4, "C*": 5}, "sunlight_absorbed_by_an_opaque_piece_percent": 87, "daylight_through_a_10_nm_film_percent": 96, "absorption_of_a_small_sphere_in_water_um2_per_um3": {"400 to 700 nm": 0.99, "700 to 1350 nm": 9.3}, "mean_interband_ε2_from_800_to_2500_nm": 2.7}, "ground_state": {"method": "r²SCAN", "program": "dft", "energy_above_hull_meV_per_atom": 111, "magnetic_order": "ferromagnetic"}, "notes_on_the_results": {"notes": ["With the transitions between bands, the lowest plasmon lies at 1.14 eV, where the mean ε₁ rises through zero and ε₂, with the free electrons' part, is 1.5.", "Up to 8 eV, the mean ε₂ of the transitions between bands has local peaks of 6.1 at 0.6 eV, 0.30 at 2.3 eV and 0.96 at 4.7 eV. It is already over 1 at 0.3 eV, the lowest energy that is looked at, so no onset is given. But it falls under 1 higher up. Counting only energies below 5 eV, it stays there longest from 1.37 eV, and that stretch ends at 6.26 eV. It is over 1 at the plasmon, so no clear window, in which it would stay under 1, opens there.", "Between 0.5 and 5 eV, a small sphere of it in water absorbs with its most prominent peak at 0.98 eV, where its cross-section for each volume is 23 μm² per μm³ and ε is −1.3 + 2.7i. The sphere's plasmon needs ε₁ near −3.5 and a small ε₂.", "The remaining notes are on the crystal's structure and ground state.", "The crystal's carriers and moments are those of holes in its anions' p bands. A functional without exact exchange spreads such holes too far, and so can a hybrid on the same symmetric structure. A real crystal would probably trap them, on single anions or in bonds between two, and not be a magnetic metal."]}, "run_times": {"this_property": ["r²SCAN single point with independent-particle optics (10 atoms, 9×9×9 k-mesh, 100 bands, k·p interpolation between the k-points, spin-polarised): 92 s on 4 vCPUs (Intel Xeon)."]}}